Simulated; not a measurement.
{"formula": "Tl2CeNdS4", "space_group": "P2/m", "property": "effective masses", "method": {"name": "r²SCAN+rVV10 without spin–orbit coupling or phonons, as the bare bands' conductivity masses, averaged over each edge's carriers at 300 K", "program": "Our DFT code and BoltzTraP2 26.3.1"}, "notes": ["A carrier's mass is the harmonic mean over directions.", "The distance to the next band is the least at one k-point, among the states within 0.1 eV of the edge.", "Spin–orbit coupling on its heavy atoms can change the masses markedly.", "Real 4f levels, which are left out, can lie within the gap, and then take the place of a band edge.", "The moments are held in their order, which a real crystal may have lost at 300 K. Another order, even of nearly the same energy, can halve or double a heavy mass.", "Values are capped at 50 mₑ. A heavier mass is only rough, and the interpolation's noise can make it far too light.", "The remaining notes are on the crystal's structure and ground state.", "Nd is calculated as trivalent, with its 4f electrons held in the core, so their moment and levels are left out. Its PAW file is pslibrary's, regenerated with an added f projector that was set by agreement with VASP.", "r²SCAN leaves the 4f electron of trivalent Ce at the Fermi level, which can make an insulator a metal. A partly filled 4f shell has several states in r²SCAN, and a calculation can end in one that is up to 0.1 eV per atom above the lowest.", "The ground state leaves out spin–orbit coupling, which may narrow or close its gap.", "r²SCAN+rVV10 can choose the wrong magnetic order, or give one to a crystal that really has none."], "caution": "Some of these results are doubtful; see the notes after them.", "structure": {"cell": {"a": 7.224, "b": 4.17, "c": 7.785, "beta": 107.99}, "sites": [["Tl", "1a", 0, 0, 0], ["Tl", "1e", 0.5, 0.5, 0], ["Ce", "1f", 0, 0.5, 0.5], ["Nd", "1g", 0.5, 0, 0.5], ["S", "2m", 0.2368, 0, 0.7069], ["S", "2n", 0.2654, 0.5, 0.293]], "relaxed_in": "r²SCAN+rVV10", "starting_structure": "a calculated one from the Alexandria database"}, "values": {"electron_mass_mₑ": 4.4, "electron_masses_by_direction_mₑ": {"at 13° from [10−1]": 3.3, "along b": 4.5, "at 8° from [101]": 6.2}, "electron_density_of_states_mass_mₑ": 4.2, "effective_density_of_conduction_states_at_300_K_per_cm3": 2.2e+20, "distance_to_the_next_conduction_band_of_its_spin_eV": 0.03, "hole_mass_mₑ": "over 50", "hole_masses_by_direction_mₑ": {"at 3° from the normal to the ab plane": "over 50", "along b": "over 50", "at 3° from a": "over 50"}, "hole_density_of_states_mass_mₑ": 24, "effective_density_of_valence_states_at_300_K_per_cm3": 3e+21, "distance_to_the_next_valence_band_of_its_spin_eV": 0.97}, "ground_state": {"method": "r²SCAN+rVV10", "program": "our DFT code", "energy_above_hull_meV_per_atom": 0, "magnetic_order_without_the_4f_moments_of_Nd": "antiferromagnetic", "kind_of_order_is_decided_in_this_method": false}, "notes_on_the_results": {"notes": ["Holes: 510 mₑ at 3° from the normal to the ab plane, 550 along b and 660 at 3° from a, with a harmonic mean of 570. Their density-of-states mass, with all bands and valleys, is 24.4 mₑ. At the edge's own wavevector, the next band of its spin lies 0.97 eV lower. Among the states within 0.1 eV of the edge, that vertical distance is no smaller.", "The gap of these bands, 0.87 eV, is well under HSE06's, 2.35, so their edges may be other states than the real ones, or have other shapes.", "The conduction band may be cerium's 4f, which r²SCAN misplaces.", "The magnetic cell is twice as large as the crystal's primitive cell. That folds the bands, so the next band can be the same one, brought from another wavevector.", "The remaining notes are on the crystal's structure and ground state.", "The magnetic order is undecided, since the states that were compared may fill their orbitals differently.", "Beside the open 4f shell of trivalent Ce, the gap in r²SCAN+rVV10 usually opens at the 4f levels, and one of this size was typically a third of HSE06's in our tests."], "on_the_method": {"known_error": "We have no test on magnets or on bands as narrow as its electrons' and holes', whose masses depend strongly on the functional, and whose real carriers often hop as small polarons."}}, "run_times": {"this_property": ["Our DFT code, r²SCAN+rVV10 single point with band energies, 5 runs (16 atoms, 100 k-points, spin-polarised): from 39 s (bands at 28 k-points) to 5.5 min (bands at 320 k-points) on 16 vCPUs, summing to 12 min.", "BoltzTraP2, band interpolation and Boltzmann transport (16 atoms, 14 bands, 308 irreducible k-points): 4 s on 4 vCPUs (AMD EPYC).", "Together these used 3.3 vCPU-hours."]}}